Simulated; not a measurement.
{"formula": "Y2Sc3Pd4Si6", "space_group": "Immm", "property": "plasma frequency and Fermi velocity", "method": {"name": "r²SCAN", "program": "The DFT code and BoltzTraP2 26.3.1", "known_error": "In our tests on 28 metals, its plasma frequencies missed the measured ones by 13% in the median and were mostly too high, most of all in the magnets Fe and FeSn, at 1.7 and 2.6 times the measured."}, "notes": ["BoltzTraP2 interpolated the bands from 2392 irreducible k-points. The sums over the Fermi surface are at 300 K, without spin–orbit coupling. The plasma frequency is Drude's, unscreened. All electrons are taken to have one mean free path λ, which isn't calculated. Correlations that make electrons heavier are left out."], "values": {"plasma_frequency_eV": 2.22, "rms_fermi_velocity_1e5_m_per_s": 3.32, "resistivity_times_mean_free_path_1e-16_ohm_m2": 38.4, "lowest_plasma_frequency_eV": 1.58, "highest_plasma_frequency_eV": 2.92, "resistivity_times_mean_free_path_along_best_axis_1e-16_ohm_m2": 25.8, "resistivity_times_mean_free_path_along_worst_axis_1e-16_ohm_m2": 65.0}, "structure": {"cell": {"a": 4.073, "b": 9.491, "c": 13.659}, "sites": [["Y", "4i", 0, 0, 0.2729], ["Sc", "2a", 0, 0, 0], ["Sc", "4h", 0, 0.1708, 0.5], ["Pd", "8l", 0, 0.2659, 0.1635], ["Si", "4j", 0.5, 0, 0.4153], ["Si", "8l", 0, 0.3743, 0.3576]], "relaxed_in": "r²SCAN", "starting_structure": "a calculated one, made by putting other elements into a structure from the Materials Project or the Crystallography Open Database and relaxing it with the learned potential PET-OMat"}, "ground_state": {"method": "r²SCAN", "program": "dft", "energy_above_hull_meV_per_atom": 40, "magnetic_order": "none"}, "notes_on_the_results": {"notes": ["The plasma frequency is 2.92 eV along a, 1.93 along b and 1.58 along c, with a root mean square of 2.22. On their own k-mesh, these sums have 0.30 states per eV and atom at the Fermi level.", "The resistivity times λ is 25.8 × 10⁻¹⁶ Ω m² along a, 41.5 along b and 65.0 along c, with a harmonic mean of 38.4."]}, "run_times": {"this_property": ["r²SCAN single point with band energies, 11 runs (15 atoms, 225 k-points): from 12 s (bands at 54 k-points) to 47 s (bands at 320 k-points) on 16 vCPUs (AMD EPYC), summing to 5.7 min.", "BoltzTraP2, band interpolation and Boltzmann transport, 5 runs (15 atoms, 7 bands): from 3 s (54 irreducible k-points) to 39 s (2,392 irreducible k-points) on 4 vCPUs (AMD EPYC), summing to 55 s.", "Together these used 95 vCPU-minutes."]}}